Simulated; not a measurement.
{"material": "amorphous Al₀.₉Mg₀.₁O₁.₄₅ on Ge", "family": "amorphous insulators on silicon, germanium and other cubic channels", "design": {"channel": "Ge", "host": "Al", "guest": "Mg", "share": 0.1, "nitrogen": 0}, "what": "one periodic stack of amorphous Al₀.₉Mg₀.₁O₁.₄₅ and Ge(001), with two interfaces", "formula": "Al56Mg6Ge88O106", "method": "A stack is periodic, with two abrupt interfaces on Ge(001), and has no native oxide, interlayer, hydrogen or fixed charge. The insulator has just enough extra anions to take the electrons of the faces' cut bonds. The insulator was melted and quenched between the faces by the learned potential PET-MAD, with every mass set to 25 u, under restraints that keep the channel whole, its back bonds free of anions, the anions apart and the film unpolarised. Then r²SCAN relaxed it for up to about eight steps at one k-point, with the channel's inner planes held, and lined up the two sides by the potentials at their atoms. The insulator's edges are medians over 6 cells of the glass alone, which PET-MAD quenched and r²SCAN relaxed. They are from PBE0 with 1/ε∞ of exact exchange, in one snapshot of PET-MAD's zero-point and 300 K vibrations. The channel's edges are HSE06's at r²SCAN's lattice, with the valence edge raised as spin–orbit coupling raises r²SCAN's. The code is our DFT code, but for the channel's lattice and spin–orbit shift and the glass's ε∞, which are VASP's.", "check_against_measurements": {"summary": "This method failed its check, against internal photoemission from one group on 12 channels and photoemission from seven groups on silicon. Between channels, a change in the insulator's conduction edge over the channel's valence edge was 0.68 eV off (root mean square), where 0.5 was allowed and predicting no change gives 0.70. A change of insulator was 0.69 eV off for electrons, against 0.64, and 0.87 for holes, against 0.92. Without silica, both were about twice as far off as predicting no change. Against internal photoemission, the conduction edges of insulators other than silica lay 0.5 eV too low on silicon, on average, and 0.5 eV too high on germanium. Barriers for holes were 0.7 eV too high on average, and Al₂O₃'s and HfO₂'s on silicon 0.9 to 2.3 eV too high. Nine of the alloy channels weren't compared, SiGe among them. The channel's gap, which the barrier for electrons subtracts, is unchecked, as are the density, the permittivity and the bonds.", "properties": {}}, "caveats": ["The potential feels no long-range field, and it sets where the ions near the interface end up, and so the interface's dipole. Melting eight pairs again in r²SCAN moved their mean barriers by up to 0.7 eV, and the standard errors leave that out.", "A stack has a gap if r²SCAN gives it over 0.3 eV at its one k-point. The others are averaged in, and the mean is unsound if they are the majority.", "By our own rule, a cell is partly crystallised if its cations' strongest Bragg peak is over half a perfect crystal's. Glassy ones have 0.15 to 0.4 of it, and some lie between.", "The hybrid's gaps of these glasses can miss those of real films by about 2 eV either way. Silica's is 9.9 eV against a measured 8.9 (Afanas'ev and Stesmans, 2000)."], "against_photoemission": "This very pair wasn't compared. In the check's Al₂O₃ on Ge, the insulator's conduction edge over the channel's valence edge is 0.58 eV above one group's measured value, and the barrier for holes is 0.48 eV above what follows from that group's gap of the insulator. This design may miss by another amount.", "this_stack": {"electron_barrier_ev": 2.645, "hole_barrier_ev": 3.819, "r2scan_gap_at_one_k_point_ev": 0.879}, "mean_of_all_stacks": {"electron_barrier_ev": 2.926, "hole_barrier_ev": 3.541, "percent_with_a_gap": 90.0}, "partly_crystallised": false, "strongest_bragg_peak_of_the_cations": 0.201, "mean_atom_of_the_channel_faces": {"bonds_to_insulator_anions": 2.188, "bonds_to_insulator_cations": 0.125, "bonds_along_the_face": 0.0, "share_with_under_four_bonds": 0.0}, "largest_force_left_ev_angstrom": 0.121, "quench_ps": 13.8, "structure_from_learned_potential": {"lattice_angstrom": [[11.361, 0.0, 0.0], [0.0, 11.361, 0.0], [0.0, 0.0, 30.829]], "sites_fractional": [["Ge", 0.0088, 0.0079, 0.4579], ["Ge", 0.25, 0.2351, 0.4527], ["Ge", 0.9878, 0.4966, 0.4662], ["Ge", 0.2718, 0.7764, 0.4574], ["Ge", 0.481, 0.9741, 0.4658], ["Ge", 0.7793, 0.2821, 0.4601], ["Ge", 0.5291, 0.5207, 0.4643], ["Ge", 0.7822, 0.7733, 0.453], ["Ge", 0.1329, 0.3892, 0.4184], ["Ge", 0.3832, 0.1141, 0.4124], ["Ge", 0.1378, 0.8887, 0.4117], ["Ge", 0.3856, 0.6289, 0.4172], ["Ge", 0.6331, 0.3835, 0.4152], ["Ge", 0.8796, 0.1345, 0.415], ["Ge", 0.6253, 0.8782, 0.4155], ["Ge", 0.8868, 0.6235, 0.4129], ["Ge", 0.0076, 0.2593, 0.3704], ["Ge", 0.2569, 0.0046, 0.3649], ["Ge", 0.0086, 0.7552, 0.3692], ["Ge", 0.2554, 0.5083, 0.3706], ["Ge", 0.506, 0.2529, 0.3705], ["Ge", 0.7511, 0.0065, 0.3701], ["Ge", 0.5057, 0.7511, 0.369], ["Ge", 0.7541, 0.5048, 0.3679], ["Ge", 0.125, 0.125, 0.3224], ["Ge", 0.375, 0.375, 0.3224], ["Ge", 0.125, 0.625, 0.3224], ["Ge", 0.375, 0.875, 0.3224], ["Ge", 0.625, 0.125, 0.3224], ["Ge", 0.875, 0.375, 0.3224], ["Ge", 0.625, 0.625, 0.3224], ["Ge", 0.875, 0.875, 0.3224], ["Ge", 0.0, 0.0, 0.2764], ["Ge", 0.25, 0.25, 0.2764], ["Ge", 0.0, 0.5, 0.2764], ["Ge", 0.25, 0.75, 0.2764], ["Ge", 0.5, 0.0, 0.2764], ["Ge", 0.75, 0.25, 0.2764], ["Ge", 0.5, 0.5, 0.2764], ["Ge", 0.75, 0.75, 0.2764], ["Ge", 0.125, 0.375, 0.2303], ["Ge", 0.375, 0.125, 0.2303], ["Ge", 0.125, 0.875, 0.2303], ["Ge", 0.375, 0.625, 0.2303], ["Ge", 0.625, 0.375, 0.2303], ["Ge", 0.875, 0.125, 0.2303], ["Ge", 0.625, 0.875, 0.2303], ["Ge", 0.875, 0.625, 0.2303], ["Ge", 0.0, 0.25, 0.1843], ["Ge", 0.25, 0.0, 0.1843], ["Ge", 0.0, 0.75, 0.1843], ["Ge", 0.25, 0.5, 0.1843], ["Ge", 0.5, 0.25, 0.1843], ["Ge", 0.75, 0.0, 0.1843], ["Ge", 0.5, 0.75, 0.1843], ["Ge", 0.75, 0.5, 0.1843], ["Ge", 0.125, 0.125, 0.1382], ["Ge", 0.375, 0.375, 0.1382], ["Ge", 0.125, 0.625, 0.1382], ["Ge", 0.375, 0.875, 0.1382], ["Ge", 0.625, 0.125, 0.1382], ["Ge", 0.875, 0.375, 0.1382], ["Ge", 0.625, 0.625, 0.1382], ["Ge", 0.875, 0.875, 0.1382], ["Ge", 0.9971, 0.0042, 0.0882], ["Ge", 0.246, 0.2505, 0.0898], ["Ge", 0.9924, 0.5068, 0.0928], ["Ge", 0.2402, 0.761, 0.094], ["Ge", 0.4957, 0.0074, 0.0916], ["Ge", 0.7467, 0.2545, 0.0921], ["Ge", 0.4985, 0.5027, 0.0921], ["Ge", 0.7517, 0.753, 0.0892], ["Ge", 0.1157, 0.3827, 0.0488], ["Ge", 0.3712, 0.1284, 0.0407], ["Ge", 0.1074, 0.8565, 0.0415], ["Ge", 0.3761, 0.6425, 0.0535], ["Ge", 0.6163, 0.3742, 0.0443], ["Ge", 0.8868, 0.1584, 0.0444], ["Ge", 0.6266, 0.8897, 0.0468], ["Ge", 0.8788, 0.6277, 0.0406], ["Ge", 0.0006, 0.3011, 0.9877], ["Ge", 0.2637, 0.969, 0.002], ["Ge", 0.0403, 0.6768, 0.9834], ["Ge", 0.2552, 0.5088, 0.0139], ["Ge", 0.5097, 0.2448, 0.9886], ["Ge", 0.7418, 0.0371, 0.0061], ["Ge", 0.4816, 0.7782, 0.0052], ["Ge", 0.7479, 0.4903, 0.9985], ["Al", 0.6225, 0.4792, 0.56], ["O", 0.642, 0.342, 0.5874], ["Al", 0.4264, 0.7688, 0.8295], ["O", 0.2918, 0.5467, 0.7278], ["O", 0.612, 0.4042, 0.8487], ["O", 0.7604, 0.8559, 0.8154], ["O", 0.7011, 0.1157, 0.7903], ["Mg", 0.8573, 0.6288, 0.7643], ["Al", 0.2765, 0.037, 0.7401], ["O", 0.5015, 0.8744, 0.6494], ["O", 0.947, 0.5955, 0.9388], ["Al", 0.1237, 0.3324, 0.8904], ["Al", 0.1127, 0.6911, 0.5364], ["Al", 0.5921, 0.3701, 0.7211], ["Al", 0.019, 0.0703, 0.8556], ["O", 0.3767, 0.9719, 0.7037], ["O", 0.5397, 0.7031, 0.9616], ["Al", 0.9868, 0.2896, 0.6048], ["Al", 0.9516, 0.4998, 0.6469], ["Al", 0.9693, 0.7164, 0.904], ["O", 0.7544, 0.6392, 0.7148], ["O", 0.614, 0.8233, 0.5668], ["O", 0.82, 0.482, 0.8702], ["O", 0.6143, 0.1161, 0.9723], ["Al", 0.8988, 0.8685, 0.5275], ["O", 0.8581, 0.6133, 0.6277], ["Mg", 0.3172, 0.4975, 0.8409], ["Al", 0.0354, 0.1009, 0.7498], ["Al", 0.7541, 0.4426, 0.8162], ["Al", 0.6465, 0.9714, 0.5543], ["O", 0.0604, 0.7832, 0.9428], ["Mg", 0.6583, 0.9485, 0.7775], ["Al", 0.4161, 0.0163, 0.6479], ["Al", 0.2302, 0.4783, 0.673], ["O", 0.0621, 0.4024, 0.8469], ["Al", 0.8541, 0.9629, 0.9098], ["O", 0.3621, 0.0895, 0.7845], ["O", 0.1761, 0.8299, 0.5558], ["O", 0.5275, 0.1391, 0.6519], ["O", 0.1764, 0.685, 0.4851], ["O", 0.8048, 0.9617, 0.5558], ["Al", 0.6628, 0.8418, 0.859], ["Al", 0.6027, 0.0612, 0.9178], ["O", 0.718, 0.5176, 0.9434], ["Mg", 0.6554, 0.545, 0.8832], ["Al", 0.7265, 0.2274, 0.5627], ["Al", 0.7637, 0.2401, 0.762], ["O", 0.0075, 0.0068, 0.5177], ["O", 0.5933, 0.6612, 0.6492], ["Al", 0.0431, 0.8491, 0.7412], ["Al", 0.9154, 0.8152, 0.8285], ["O", 0.8621, 0.064, 0.8621], ["O", 0.1188, 0.1768, 0.8848], ["O", 0.1883, 0.379, 0.6285], ["Al", 0.0391, 0.5431, 0.8245], ["Al", 0.8912, 0.2255, 0.6808], ["Al", 0.8997, 0.9226, 0.6737], ["O", 0.9469, 0.7722, 0.7744], ["O", 0.3119, 0.3604, 0.7989], ["Al", 0.7505, 0.6958, 0.6625], ["O", 0.908, 0.8742, 0.4672], ["Al", 0.1055, 0.129, 0.5314], ["Al", 0.4063, 0.2393, 0.7926], ["Al", 0.6563, 0.104, 0.6831], ["O", 0.4904, 0.3026, 0.9301], ["O", 0.1545, 0.9587, 0.7641], ["O", 0.5893, 0.71, 0.8716], ["O", 0.4085, 0.6264, 0.8061], ["O", 0.7151, 0.235, 0.5079], ["O", 0.8841, 0.3648, 0.6557], ["O", 0.0944, 0.1776, 0.9788], ["Al", 0.3411, 0.9273, 0.9121], ["Al", 0.1915, 0.9088, 0.8187], ["Al", 0.1154, 0.7021, 0.6845], ["O", 0.0341, 0.2093, 0.6532], ["Mg", 0.0696, 0.8466, 0.6068], ["O", 0.1695, 0.1372, 0.7189], ["Al", 0.6252, 0.6351, 0.751], ["O", 0.0068, 0.0035, 0.912], ["Al", 0.3903, 0.349, 0.5308], ["Al", 0.527, 0.2767, 0.6224], ["Al", 0.8751, 0.4611, 0.9234], ["O", 0.3504, 0.5681, 0.6448], ["O", 0.4198, 0.2609, 0.5792], ["O", 0.163, 0.7368, 0.7362], ["O", 0.0913, 0.2583, 0.5629], ["O", 0.6636, 0.1776, 0.8859], ["O", 0.3791, 0.8756, 0.9751], ["O", 0.776, 0.7673, 0.5111], ["O", 0.0014, 0.5683, 0.5178], ["Al", 0.4774, 0.6848, 0.9115], ["O", 0.9586, 0.9835, 0.7241], ["O", 0.362, 0.8806, 0.4944], ["Al", 0.3345, 0.4055, 0.7453], ["O", 0.2892, 0.1328, 0.6405], ["O", 0.608, 0.6454, 0.4819], ["Al", 0.5157, 0.8799, 0.7064], ["O", 0.4439, 0.5385, 0.9006], ["O", 0.2524, 0.3439, 0.7021], ["O", 0.1723, 0.5933, 0.9762], ["O", 0.3548, 0.421, 0.9838], ["O", 0.8064, 0.0929, 0.6617], ["O", 0.4674, 0.1965, 0.842], ["O", 0.3811, 0.7677, 0.5835], ["Al", 0.4977, 0.546, 0.6674], ["O", 0.7075, 0.5931, 0.7977], ["O", 0.863, 0.8182, 0.8869], ["O", 0.4059, 0.9997, 0.5891], ["O", 0.6916, 0.2399, 0.707], ["O", 0.1717, 0.5972, 0.5783], ["Al", 0.1109, 0.0929, 0.9335], ["O", 0.9602, 0.9698, 0.6221], ["O", 0.3778, 0.7859, 0.8886], ["O", 0.8523, 0.3788, 0.9776], ["O", 0.3669, 0.2492, 0.4896], ["O", 0.9156, 0.2191, 0.7375], ["O", 0.5204, 0.4343, 0.5163], ["O", 0.1829, 0.5789, 0.8101], ["O", 0.7714, 0.8465, 0.6597], ["O", 0.0435, 0.917, 0.8354], ["O", 0.9896, 0.4545, 0.5907], ["O", 0.9679, 0.7483, 0.56], ["O", 0.1916, 0.7621, 0.6416], ["Al", 0.7604, 0.158, 0.8411], ["O", 0.5536, 0.7746, 0.7446], ["O", 0.2816, 0.9799, 0.8579], ["Al", 0.5569, 0.2861, 0.8762], ["O", 0.0135, 0.3618, 0.931], ["O", 0.4601, 0.0268, 0.9012], ["Al", 0.1571, 0.4341, 0.5752], ["O", 0.2372, 0.0083, 0.9451], ["O", 0.0826, 0.5517, 0.6739], ["O", 0.1262, 0.1545, 0.4749], ["O", 0.9974, 0.7992, 0.6854], ["O", 0.2348, 0.0614, 0.5486], ["O", 0.9899, 0.6748, 0.85], ["Mg", 0.9845, 0.3172, 0.8008], ["Al", 0.6552, 0.6907, 0.5355], ["O", 0.6859, 0.9449, 0.9001], ["O", 0.6994, 0.3831, 0.7632], ["O", 0.5216, 0.9081, 0.8267], ["O", 0.2642, 0.4243, 0.5363], ["O", 0.5637, 0.0165, 0.51], ["Al", 0.2795, 0.6742, 0.6083], ["O", 0.933, 0.4889, 0.7863], ["O", 0.4635, 0.3054, 0.7446], ["Al", 0.3149, 0.9005, 0.5548], ["O", 0.2948, 0.8069, 0.8007], ["Al", 0.3259, 0.135, 0.5848], ["O", 0.0371, 0.1467, 0.8041], ["Al", 0.8364, 0.0523, 0.603], ["Al", 0.525, 0.7581, 0.6076], ["Al", 0.4229, 0.0395, 0.8411], ["O", 0.8852, 0.3844, 0.4803], ["Al", 0.2673, 0.6598, 0.7729], ["O", 0.5531, 0.6127, 0.5714], ["Al", 0.3804, 0.4212, 0.9288], ["O", 0.6175, 0.9921, 0.7181], ["O", 0.5401, 0.526, 0.7226], ["Al", 0.1874, 0.2282, 0.6694], ["O", 0.8234, 0.9774, 0.965], ["O", 0.7561, 0.556, 0.5481], ["Al", 0.9011, 0.588, 0.5665], ["O", 0.5291, 0.3909, 0.6612], ["O", 0.6712, 0.0981, 0.5875], ["O", 0.266, 0.3909, 0.8938], ["O", 0.8682, 0.2028, 0.5848], ["O", 0.8212, 0.2862, 0.8177]]}, "structure_after_r2scan": {"lattice_angstrom": [[11.361, 0.0, 0.0], [0.0, 11.361, 0.0], [0.0, 0.0, 30.829]], "sites_fractional": [["Ge", 0.0024, 0.9983, 0.4577], ["Ge", 0.2441, 0.2241, 0.4537], ["Ge", 0.9825, 0.4867, 0.4658], ["Ge", 0.2675, 0.7677, 0.4578], ["Ge", 0.4763, 0.9655, 0.4659], ["Ge", 0.7761, 0.2739, 0.4601], ["Ge", 0.5221, 0.5128, 0.4641], ["Ge", 0.7758, 0.7653, 0.4529], ["Ge", 0.1315, 0.3826, 0.4199], ["Ge", 0.379, 0.1087, 0.4126], ["Ge", 0.1348, 0.8819, 0.4128], ["Ge", 0.3803, 0.6222, 0.4172], ["Ge", 0.6311, 0.3779, 0.416], ["Ge", 0.8762, 0.1276, 0.4153], ["Ge", 0.6201, 0.8714, 0.4155], ["Ge", 0.8828, 0.6173, 0.4134], ["Ge", 0.0048, 0.2549, 0.3706], ["Ge", 0.2525, 0.9994, 0.3648], ["Ge", 0.005, 0.7512, 0.3691], ["Ge", 0.2504, 0.5028, 0.3701], ["Ge", 0.5029, 0.2493, 0.3703], ["Ge", 0.7474, 0.0022, 0.3698], ["Ge", 0.5015, 0.7456, 0.3686], ["Ge", 0.7504, 0.5007, 0.3676], ["Ge", 0.125, 0.125, 0.3224], ["Ge", 0.375, 0.375, 0.3224], ["Ge", 0.125, 0.625, 0.3224], ["Ge", 0.375, 0.875, 0.3224], ["Ge", 0.625, 0.125, 0.3224], ["Ge", 0.875, 0.375, 0.3224], ["Ge", 0.625, 0.625, 0.3224], ["Ge", 0.875, 0.875, 0.3224], ["Ge", 0.0, 0.0, 0.2764], ["Ge", 0.25, 0.25, 0.2764], ["Ge", 0.0, 0.5, 0.2764], ["Ge", 0.25, 0.75, 0.2764], ["Ge", 0.5, 0.0, 0.2764], ["Ge", 0.75, 0.25, 0.2764], ["Ge", 0.5, 0.5, 0.2764], ["Ge", 0.75, 0.75, 0.2764], ["Ge", 0.125, 0.375, 0.2303], ["Ge", 0.375, 0.125, 0.2303], ["Ge", 0.125, 0.875, 0.2303], ["Ge", 0.375, 0.625, 0.2303], ["Ge", 0.625, 0.375, 0.2303], ["Ge", 0.875, 0.125, 0.2303], ["Ge", 0.625, 0.875, 0.2303], ["Ge", 0.875, 0.625, 0.2303], ["Ge", 0.0, 0.25, 0.1843], ["Ge", 0.25, 0.0, 0.1843], ["Ge", 0.0, 0.75, 0.1843], ["Ge", 0.25, 0.5, 0.1843], ["Ge", 0.5, 0.25, 0.1843], ["Ge", 0.75, 0.0, 0.1843], ["Ge", 0.5, 0.75, 0.1843], ["Ge", 0.75, 0.5, 0.1843], ["Ge", 0.125, 0.125, 0.1382], ["Ge", 0.375, 0.375, 0.1382], ["Ge", 0.125, 0.625, 0.1382], ["Ge", 0.375, 0.875, 0.1382], ["Ge", 0.625, 0.125, 0.1382], ["Ge", 0.875, 0.375, 0.1382], ["Ge", 0.625, 0.625, 0.1382], ["Ge", 0.875, 0.875, 0.1382], ["Ge", 0.9979, 0.0021, 0.0884], ["Ge", 0.2472, 0.2477, 0.0904], ["Ge", 0.9928, 0.5041, 0.0932], ["Ge", 0.2388, 0.7617, 0.0942], ["Ge", 0.4956, 0.0064, 0.0915], ["Ge", 0.7464, 0.2534, 0.0921], ["Ge", 0.4979, 0.5011, 0.0928], ["Ge", 0.7524, 0.7518, 0.09], ["Ge", 0.112, 0.3743, 0.0496], ["Ge", 0.3665, 0.1225, 0.04], ["Ge", 0.1016, 0.8512, 0.0407], ["Ge", 0.3714, 0.6374, 0.0544], ["Ge", 0.6118, 0.3695, 0.0444], ["Ge", 0.8837, 0.1522, 0.0443], ["Ge", 0.6238, 0.8833, 0.0472], ["Ge", 0.8762, 0.6222, 0.0414], ["Ge", 0.996, 0.2895, 0.9894], ["Ge", 0.2597, 0.9607, 0.0035], ["Ge", 0.0332, 0.6668, 0.9834], ["Ge", 0.2502, 0.5021, 0.0161], ["Ge", 0.5088, 0.2327, 0.9905], ["Ge", 0.739, 0.0298, 0.0071], ["Ge", 0.4781, 0.77, 0.007], ["Ge", 0.7462, 0.4825, 0.0009], ["Al", 0.616, 0.4658, 0.5594], ["O", 0.6329, 0.3285, 0.5872], ["Al", 0.4182, 0.7553, 0.8311], ["O", 0.2853, 0.5332, 0.7291], ["O", 0.5946, 0.3918, 0.8517], ["O", 0.7531, 0.8421, 0.8169], ["O", 0.6964, 0.0996, 0.7911], ["Mg", 0.8547, 0.6084, 0.764], ["Al", 0.2684, 0.0225, 0.74], ["O", 0.4956, 0.8614, 0.6496], ["O", 0.9399, 0.5841, 0.9396], ["Al", 0.1164, 0.3207, 0.891], ["Al", 0.1075, 0.6785, 0.5366], ["Al", 0.5789, 0.3551, 0.7217], ["Al", 0.0126, 0.0581, 0.8559], ["O", 0.3708, 0.9585, 0.7041], ["O", 0.5351, 0.6955, 0.9631], ["Al", 0.9804, 0.2774, 0.6041], ["Al", 0.9446, 0.4883, 0.6469], ["Al", 0.9655, 0.7026, 0.9037], ["O", 0.7508, 0.624, 0.7147], ["O", 0.61, 0.8101, 0.5677], ["O", 0.8052, 0.4644, 0.8716], ["O", 0.6089, 0.1068, 0.9732], ["Al", 0.8936, 0.8565, 0.5272], ["O", 0.852, 0.6019, 0.6272], ["Mg", 0.3139, 0.4842, 0.842], ["Al", 0.0266, 0.0875, 0.7501], ["Al", 0.7289, 0.4246, 0.8188], ["Al", 0.6428, 0.9576, 0.5545], ["O", 0.06, 0.7684, 0.9416], ["Mg", 0.6576, 0.9317, 0.7761], ["Al", 0.4102, 0.0031, 0.648], ["Al", 0.2229, 0.4643, 0.6723], ["O", 0.0517, 0.3908, 0.8483], ["Al", 0.8495, 0.951, 0.9102], ["O", 0.3531, 0.0741, 0.7852], ["O", 0.1714, 0.8162, 0.5568], ["O", 0.5204, 0.1261, 0.6517], ["O", 0.1712, 0.6769, 0.4855], ["O", 0.8009, 0.9485, 0.5567], ["Al", 0.6524, 0.8302, 0.8594], ["Al", 0.597, 0.0474, 0.9187], ["O", 0.7136, 0.5068, 0.946], ["Mg", 0.6441, 0.5308, 0.8876], ["Al", 0.7187, 0.214, 0.5626], ["Al", 0.7539, 0.2261, 0.762], ["O", 0.0012, 0.9954, 0.5176], ["O", 0.587, 0.6485, 0.65], ["Al", 0.0352, 0.8343, 0.7421], ["Al", 0.9075, 0.8003, 0.8289], ["O", 0.8561, 0.0551, 0.8639], ["O", 0.112, 0.1656, 0.8853], ["O", 0.1836, 0.3657, 0.6278], ["Al", 0.0374, 0.5298, 0.8235], ["Al", 0.8851, 0.2142, 0.6805], ["Al", 0.8938, 0.907, 0.6744], ["O", 0.9377, 0.7575, 0.7749], ["O", 0.3004, 0.3454, 0.8003], ["Al", 0.7443, 0.6819, 0.6626], ["O", 0.9022, 0.864, 0.4673], ["Al", 0.0997, 0.1169, 0.5311], ["Al", 0.3949, 0.2246, 0.7932], ["Al", 0.6493, 0.0922, 0.6827], ["O", 0.4817, 0.2885, 0.9329], ["O", 0.147, 0.9444, 0.7644], ["O", 0.5823, 0.6977, 0.8736], ["O", 0.4042, 0.6135, 0.8078], ["O", 0.7105, 0.2262, 0.5078], ["O", 0.877, 0.3545, 0.6569], ["O", 0.093, 0.168, 0.9792], ["Al", 0.3329, 0.916, 0.9129], ["Al", 0.1842, 0.896, 0.8189], ["Al", 0.1109, 0.6885, 0.6855], ["O", 0.0268, 0.1973, 0.6526], ["Mg", 0.064, 0.8342, 0.6071], ["O", 0.1605, 0.1225, 0.719], ["Al", 0.622, 0.6213, 0.7506], ["O", 0.0027, 0.991, 0.9126], ["Al", 0.3826, 0.3369, 0.5312], ["Al", 0.5184, 0.2641, 0.6225], ["Al", 0.8677, 0.4491, 0.9244], ["O", 0.3433, 0.5556, 0.6456], ["O", 0.4099, 0.2503, 0.5802], ["O", 0.1559, 0.7223, 0.7377], ["O", 0.0845, 0.2465, 0.5624], ["O", 0.6543, 0.1647, 0.8863], ["O", 0.3742, 0.8669, 0.9779], ["O", 0.7695, 0.7564, 0.511], ["O", 0.9978, 0.5555, 0.5181], ["Al", 0.4704, 0.6749, 0.9135], ["O", 0.9492, 0.9688, 0.7252], ["O", 0.3574, 0.8705, 0.4948], ["Al", 0.3192, 0.3902, 0.7463], ["O", 0.282, 0.1198, 0.641], ["O", 0.5974, 0.6374, 0.483], ["Al", 0.511, 0.8665, 0.7063], ["O", 0.4394, 0.5271, 0.9046], ["O", 0.2373, 0.3313, 0.7029], ["O", 0.1644, 0.5825, 0.9783], ["O", 0.3478, 0.4118, 0.9862], ["O", 0.799, 0.0835, 0.6616], ["O", 0.4563, 0.1821, 0.8429], ["O", 0.376, 0.7549, 0.584], ["Al", 0.4911, 0.5325, 0.6678], ["O", 0.7032, 0.5748, 0.7974], ["O", 0.8607, 0.8065, 0.8878], ["O", 0.3986, 0.9876, 0.5894], ["O", 0.6796, 0.2274, 0.7079], ["O", 0.1663, 0.5846, 0.5787], ["Al", 0.1057, 0.0817, 0.9338], ["O", 0.9536, 0.9564, 0.6235], ["O", 0.3695, 0.7737, 0.8905], ["O", 0.8495, 0.371, 0.9805], ["O", 0.3553, 0.2283, 0.4935], ["O", 0.9055, 0.2052, 0.7375], ["O", 0.5115, 0.4229, 0.516], ["O", 0.1817, 0.5677, 0.8129], ["O", 0.7652, 0.8326, 0.6607], ["O", 0.036, 0.9036, 0.8355], ["O", 0.9832, 0.4414, 0.591], ["O", 0.9623, 0.736, 0.5597], ["O", 0.1863, 0.7497, 0.6426], ["Al", 0.7531, 0.1451, 0.8416], ["O", 0.5529, 0.7631, 0.7451], ["O", 0.2735, 0.9669, 0.8589], ["Al", 0.5438, 0.2697, 0.878], ["O", 0.0071, 0.3496, 0.9324], ["O", 0.4538, 0.0135, 0.9023], ["Al", 0.151, 0.4213, 0.5748], ["O", 0.2315, 0.9967, 0.9465], ["O", 0.0767, 0.5392, 0.6735], ["O", 0.1185, 0.1439, 0.4748], ["O", 0.992, 0.7849, 0.6864], ["O", 0.2259, 0.0471, 0.5496], ["O", 0.9802, 0.6577, 0.8499], ["Mg", 0.9756, 0.3071, 0.8004], ["Al", 0.6494, 0.6786, 0.5358], ["O", 0.6805, 0.9312, 0.9011], ["O", 0.6808, 0.3643, 0.766], ["O", 0.5133, 0.8934, 0.8284], ["O", 0.2558, 0.413, 0.535], ["O", 0.5607, 0.0035, 0.5102], ["Al", 0.2732, 0.6627, 0.6087], ["O", 0.9464, 0.476, 0.7816], ["O", 0.4489, 0.2918, 0.7449], ["Al", 0.3091, 0.8883, 0.5552], ["O", 0.2874, 0.793, 0.8022], ["Al", 0.3177, 0.1224, 0.5849], ["O", 0.0274, 0.1338, 0.8044], ["Al", 0.8309, 0.0401, 0.6036], ["Al", 0.5196, 0.7444, 0.608], ["Al", 0.415, 0.0251, 0.8415], ["O", 0.8834, 0.3732, 0.481], ["Al", 0.262, 0.6461, 0.7739], ["O", 0.5486, 0.5992, 0.5722], ["Al", 0.3722, 0.4096, 0.9313], ["O", 0.6121, 0.9798, 0.7177], ["O", 0.536, 0.5131, 0.7227], ["Al", 0.1791, 0.2142, 0.6694], ["O", 0.8189, 0.9729, 0.9652], ["O", 0.7502, 0.5426, 0.5475], ["Al", 0.8951, 0.5756, 0.5659], ["O", 0.5189, 0.3767, 0.6618], ["O", 0.6653, 0.0844, 0.5875], ["O", 0.2591, 0.3797, 0.8957], ["O", 0.8607, 0.1911, 0.5852], ["O", 0.8109, 0.2752, 0.8183]]}, "definitions": "The barrier for holes is the channel's valence edge less the insulator's, and that for electrons is the insulator's conduction edge less the channel's. By our own rule, the glass's valence edge passes over one filled level for every 20 anions, which in oxides usually puts it 0.2 to 0.7 eV under the highest, and with nitrogen can put it further. Its conduction edge passes over up to as many empty levels that are spread over fewer than ten atoms.", "run_times": ["r²SCAN and HSE06 on the channel's crystal in our DFT code (8 atoms): 44 s on 16 vCPUs (Intel Xeon).", "melt, quench and vibrations of the glass with PET-MAD, 6 runs (125 atoms): 3,907 to 4,171 s each on 4 vCPUs (AMD EPYC).", "r²SCAN relaxation of the glass in our DFT code, 6 runs (125 atoms): 93 to 195 s each on 16 vCPUs (AMD EPYC).", "levels of the glass in our DFT code, once with HSE06 and twice with dielectric-dependent PBE0, 6 runs (125 atoms): 194 to 330 s each on 16 vCPUs (AMD EPYC).", "melt and quench of the insulator on the channel with PET-MAD, 10 runs (256 atoms): 741 to 1,658 s each on 16 vCPUs (AMD EPYC, Intel Xeon).", "r²SCAN relaxation of the stack in our DFT code, 10 runs (256 atoms): 198 to 446 s each on 16 vCPUs (AMD EPYC, Intel Xeon)."]}